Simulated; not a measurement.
{"step": "CH2N* → HCN* + H*", "face": "Ru(10-11)", "about": "Part of a network of reactions for the thermal atomic layer deposition of Ru on itself. The slab was cut from the crystal at rev-vdW-DF2's lattice (a = 2.711, c = 4.276 Å), and is 6.5 Å thick, with its lowest 50% of atoms held. In rev-vdW-DF2 its surface energy is 10% above that of the lowest face that was tried, (0001). In rev-vdW-DF2's tests of this slab with Cl, CO and an adatom, a finer k-mesh than the energies' moved an energy of adsorption by up to 0.02 eV (1.0%), a wider cell (where the site was the same) by 0.008 eV (0.4%), and more held layers by 0.09 eV (4.8%), where the percentages are of those energies' mean size.", "method": "Plane-wave PAW DFT in our DFT code. rev-vdW-DF2 made the structures and vibrations, from starts that learned potentials proposed, and r²SCAN+rVV10, optB88-vdW and RPBE are single points on those structures. optB88-vdW is close kin to rev-vdW-DF2, so their agreement shows little, and RPBE has no dispersion, so it binds large fragments too weakly. A star marks what is adsorbed. Each fragment is alone in its cell on a clean face, where a film that grows is crowded and rough. Energies are electronic, with no zero-point energy unless they say so. The slab is Ru56, with its lowest 28 atoms held, in a cell of 0.93 nm² by 22.5 Å, with a dipole correction. Its k-mesh is 2×2 shifted for structures and 3×3 for energies, which are extrapolated from a Gaussian smearing of 0.2 eV. Each energy had a search for lower electronic states. rev-vdW-DF2's also tested for a magnet, and the other methods have spin only where it found one. Wavenumbers are with the slab held still, so by the reduced mass the stretch of a bond to one of its atoms is too low, by up to about half where that atom is much the lighter. Reactants and products are each at their lowest found, and apart, from runs that aren't among those timed here. Atoms count as bonded within 1.22 times the sum of their covalent radii plus 0.1 Å, and hollows of different stacking aren't told apart.", "search": "The learned potential PET-MAD began 18 scans and 40 guesses with the bonds half made, and refined the lowest, which it also tried at 24 other places. Another learned potential climbed from 32 copies of the lowest tops. DFT tried 3 of the lowest paths, and a lower one may exist. Moves between sites and conformers are taken to be faster than the step. One calculator jumped between all these structures, which is the likely cause of any warning on its trajectory's energy.", "known_errors": ["Against 15 barriers of small molecules on Ru, Rh, Ir and NiAl, derived from measurements (three are those of functionals that match molecular beams, one of them RPBE), the mean absolute error was 0.41 eV (46% of the mean size) in rev-vdW-DF2, 0.50 (55%) in r²SCAN+rVV10, 0.35 (39%) in optB88-vdW and 0.16 (18%) in RPBE. On average rev-vdW-DF2 put the 7 from the gas 0.56 eV (77%) too low, the 5 splittings on the surface 0.29 eV (31%) too low and the 3 recombinations 0.28 eV (22%) too high. In rev-vdW-DF2, 29 differences between them of over 0.2 eV (0.87 on average) were 58% off, and 86% had the right sign. So rev-vdW-DF2 missed our pass mark (0.2 eV and 25%, with differences under 50% off and 85% right in sign). RPBE met it. Trends between faces are barely tested. No measured case had a halogen, a precursor or a large ligand, or was on Mo or a silicide.", "A random 162 steps were searched again on PET-MAD alone, about three times as hard and from another seed. In rev-vdW-DF2 its top was over 0.1 eV lower (about 14% of a typical barrier) in 24, and that much higher in 11. Only 10 of the lower ones were converged saddles that lead to the products, and those were at most 0.5 eV lower.", "As a test of the program alone, VASP made r²SCAN+rVV10 single points on the same structures for 1099 steps of smaller fragments without spin. Its barriers differed from our DFT code's by a mean 0.004 eV (0.6% of their mean size), and by at most 0.03."], "outcome": "The top is a saddle that was converged on DFT's forces, with a negative curvature along its mode. DFT relaxations from its two sides gave the structures before and after it. Those could stop at 0.05 eV/Å, so either may be a shelf and no true minimum.", "top_above_the_reactants_eV": {"rev-vdW-DF2": 0.42, "r²SCAN+rVV10": 0.4, "optB88-vdW": 0.5, "RPBE": 0.54, "range": "0.14 eV, 30% of their mean size (0.10 eV without RPBE)"}, "reaction_energy_eV": {"rev-vdW-DF2": -0.27, "r²SCAN+rVV10": -0.34, "optB88-vdW": -0.19, "RPBE": -0.14, "range": "0.20 eV, 85% of their mean size (0.15 eV without RPBE)", "signs": "agree"}, "rates": {"about": "By transition-state theory, at kT/h over the highest in free energy of the top and the two sides, with no tunnelling, diffusion or count of equivalent paths. Where two fragments meet, a constant is per site, and is to be multiplied by both coverages. The adsorbate's atoms vibrate harmonically on a rigid slab, with imaginary modes and those under 50 cm⁻¹ raised to that, which understates the entropy of what is loosely bound.", "°C": [200, 300, 400], "forward": {"rev-vdW-DF2_zero_point_change_to_the_top_eV": -0.17, "rev-vdW-DF2_prefactor_over_the_top_at_300_°C_per_s": "6.7e+12", "log10_rate_constant_per_s": {"rev-vdW-DF2": [10.0, 10.6, 11.0], "r²SCAN+rVV10": [10.3, 10.8, 11.1], "optB88-vdW": [9.2, 9.9, 10.4], "RPBE": [8.8, 9.5, 10.1], "range": [1.5, 1.3, 1.0], "range_without_RPBE": [1.1, 0.9, 0.7]}}, "backward": {"rev-vdW-DF2_zero_point_change_to_the_top_eV": 0.0, "rev-vdW-DF2_prefactor_over_the_top_at_300_°C_per_s": "8.1e+12", "log10_rate_constant_per_s": {"rev-vdW-DF2": [5.5, 6.8, 7.7], "r²SCAN+rVV10": [5.0, 6.4, 7.4], "optB88-vdW": [5.5, 6.8, 7.8], "RPBE": [5.6, 6.9, 7.8], "range": [0.6, 0.5, 0.4], "range_without_RPBE": [0.5, 0.4, 0.4]}}}, "in_rev-vdW-DF2": {"apart": {"CH2N*": "C to 1 Ru; N to 3 Ru", "HCN*": "C to 2 Ru; N to 2 Ru", "H*": "H to 3 Ru"}, "along_the_path": {"before": {"eV_against_the_top_on_the_structures_mesh": -0.16, "parting_C1–H3_Å": 1.14, "bonded": "C to 2 Ru; N to 2 Ru"}, "top": {"eV_against_the_top_on_the_structures_mesh": 0.0, "parting_C1–H3_Å": 1.54, "bonded": "C to 2 Ru; H to 1 Ru; N to 2 Ru"}, "after": {"eV_against_the_top_on_the_structures_mesh": -0.63, "parting_C1–H3_Å": 2.63, "bonded": "C to 2 Ru; H to 3 Ru; N to 2 Ru"}}, "at_the_top": {"bonds_to_the_slab_Å": {"C1–Ru(s)": [2.13, 2.2], "H3–Ru(s)": [1.67], "N4–Ru(s)": [1.96, 1.98]}, "own_bonds_Å": {"C1–H2": 1.1, "C1–N4": 1.38}, "bader_charge_e": -0.79, "bader_charges_e": {"C1": 0.14, "H2": 0.08, "H3": -0.05, "N4": -0.96}, "work_function_eV": {"clean": 5.2, "with_it": 5.01}, "d_band_centre_of_the_bonded_atoms_when_clean_eV": -1.38, "largest_move_of_a_slab_atom_Å": 0.11, "wavenumbers_cm-1": "783i 242 300 425 453 500 584 839 1069 1141 1801 2954", "structure_Å": "C1 0.00 0.00 1.33; H2 0.42 0.30 2.31; H3 0.74 -1.35 1.46; N4 -1.38 -0.10 1.28; Ru(s) 0.71 1.27 -0.22; Ru(s) 0.69 -1.41 -0.21; Ru(s) -1.99 -1.51 0.07; Ru(s) -1.98 1.36 0.09"}}, "run_times": ["a search for a fragment's poses with the learned potential PET-MAD (60 atoms): 71 s on 16 vCPUs (AMD EPYC).", "a search for a step's saddles with the learned potential PET-MAD (60 atoms): 405 s on 16 vCPUs (AMD EPYC).", "rev-vdW-DF2 search for a saddle and its ends in our DFT code, with the learned potential PET-MAD choosing the steps (60 atoms): 438 s on 16 vCPUs (AMD EPYC).", "rev-vdW-DF2 relaxation of a slab in our DFT code (56 atoms): 27 s on 16 vCPUs (AMD EPYC).", "rev-vdW-DF2 single point on a slab in our DFT code, with a search for lower electronic states, 3 runs (56 to 60 atoms): 19 to 290 s each on 16 vCPUs (AMD EPYC).", "r²SCAN+rVV10 single point on a slab in our DFT code, with a search for lower electronic states, 2 runs (56 to 60 atoms): 134 to 264 s each on 16 vCPUs (AMD EPYC, Intel Xeon).", "optB88-vdW single point on a slab in our DFT code, with a search for lower electronic states, 2 runs (56 to 60 atoms): 45 to 98 s each on 16 vCPUs (AMD EPYC, Intel Xeon).", "RPBE single point on a slab in our DFT code, with a search for lower electronic states, 2 runs (56 to 60 atoms): 32 to 65 s each on 16 vCPUs (AMD EPYC, Intel Xeon).", "searches for saddles and their ends with a learned potential, and not DFT (60 atoms): 21 s on one shared H100.", "rev-vdW-DF2 force constants of an adsorbate by finite differences in our DFT code (60 atoms): 349 s on 16 vCPUs (AMD EPYC)."]}